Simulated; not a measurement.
{"film": "amorphous In–Zn oxide (In:Zn = 1:1)", "defect": "an oxygen vacancy", "series": "Oxygen vacancies in amorphous In–Zn oxide (In:Zn = 1:1), from site to site", "method": "Plane-wave PAW DFT in our DFT code, at the one k-point (¼, ¼, ¼) and at the film's own fixed lattice. r²SCAN found the structures, with the middle of a smooth cutoff at 330 eV in the searches and then at 540 eV. HSE06, DD-PBE0 and HISS are single points at those structures, at 510 eV. DD-PBE0 has 1/ε∞ = 0.248 of exact exchange, by the film's calculated ε∞, and HISS is a double range-separated hybrid. An even number of electrons was relaxed without spin, and then tested for a lower magnetic state in r²SCAN, but in the hybrids only at saddles with a narrow gap. \"HSE06, relaxed\" is no single point, but has each structure converged again in HSE06. At each charge DFT relaxed starting structures about the site, and for a full shell that stayed there a learned potential proposed more. The lowest form at the site was taken, which needn't be the lowest in the cell. Where hops were searched, it then settled, step by step, into any lower minimum that it reaches with its electrons kept, either over less than 0.2 eV or, if that minimum is no hop away, by a way no higher than its lowest hop. Values are for the settled form unless they say otherwise. A vacancy lies at that O site of the perfect film which is left over when all O are matched to those by the least movement, so it can move while trapped electrons stay on some of the same metals. An ionised one often settles at another site, and its main level then includes that move. Annealing, which wasn't done, would let an ionised one find lower sites and the glass close up further about it, and so raise its levels. A formation energy has the Fermi level at the conduction edge, counts O from ½O₂ and H from ½H₂ at rest, and has Kumagai and Oba's correction for a charge's images. A level (q/q′) is the Fermi level at which those charges tie. Levels are counted from the same method's conduction edge in the perfect cell, with its atoms at rest, so a negative one is in the gap and a positive one in the band. That edge is at Γ, from a 2×2×2 mesh. Electrons that spread over more than a quarter of the atoms are the band's, and give no value. Atoms' shares and charges, lengths and harmonic wavenumbers are r²SCAN's. A free energy adds the ideal gas and three modes for each atom that comes or goes, and no other change in the film's vibrations or edges. To see whether the glass itself had relaxed, each full shell's form was undone, with any missing O put back in the best of up to 25 holes. A form one hop away wasn't, and may include such a gain. It's the end of one of the lowest few hops, and others may end lower. In, Ga and Zn count as bonded to O within 2.65, 2.35 and 2.5 Å, and to H within 2.45, 2.2 and 2.25. A bond to O is broken or made if it passes that by 0.15 Å on both sides. Coordinates are in Å from the O, the vacant site, the H or the middle of two H.", "film's_making": "The film is modelled by 7 cubic, periodic and stoichiometric cells of 162 atoms, with no surface and no hydrogen of their own. A learned potential cooled each from a melt, at 10 K/ps from 1,900 to 700 K, at no pressure. 5 more of this film's cells were dropped for beginning to crystallise. r²SCAN relaxed the cells to zero pressure, though a cube keeps a shear stress of about 1 GPa, and aged them: it put a vacancy (neutral, and +2) or a proton at each O, or a hydride beside each metal atom, relaxed, undid that and relaxed again, and kept any form that was over 0.04 eV lower with no O–O or metal–metal bond. A wider search can still find lower ones. A sputtered or ALD film isn't made so, and its structure may differ.", "known_errors": "At 34 sites r²SCAN's search was repeated with twice the effort and another seed. Of their 60 forms, 49 kept their energy within 0.05 eV. Seven came out lower, by up to 0.4 eV (about 30% of r²SCAN's gap), and four higher, by up to 0.75. Forms in five compositions were relaxed again in cells eight times as large, in r²SCAN at the lower cutoff and with no new search. Some bare vacancies then gave their electrons to the band, and fell by 0.4 to 1.5 eV (30% of r²SCAN's gap or more), so the small cell can hold forms that a film wouldn't. They were all three neutral ones whose filled level lay within 0.3 eV of the conduction edge, three of 13 from there to 0.7, and seven of nine at +1 within 0.6, but none of 13 deeper forms. With electrons kept at the defect, 39 levels moved by 0.05 eV (root mean square; 4% of that gap), and 81 formation energies by 0.06, but 20 others, in which more than five atoms move over 0.5 Å, by 0.18 (15%). At the same structures, 16 r²SCAN levels differed in VASP by 0.04 eV, and 40 formation energies by 0.07 (root mean squares; 3 and 5% of the gap). From each method's conduction edge, 29 levels lay on average 0.57 eV higher in r²SCAN than in the RPA with G₀W₀'s edge, and 0.40 higher in HSE06 (19 and 14% of G₀W₀'s gap). DD-PBE0's and HISS's differed from the RPA's by 2 and 5% of it (root mean squares), though their gaps are 17% wider. Where the ionised vacancy barely stays at its site, how far it settles depends on the search. ", "lab_check": "We found no measured thermodynamic level or formation energy of this defect in an amorphous film, so those and their trends with composition are unchecked. In crystalline ZnO, each method makes the vacancy deep, with no stable +1 charge, as is observed. Its filled level's depth there was 32% (1.0 eV) less than its absorption peak's energy in HSE06, which misses our bar of 0.8 eV, and 9 to 11% less in DD-PBE0 and HISS. With no bar set, 53 neutral vacancies' filled levels in amorphous InGaZnO₄ were compared with the mean optical depths of states in two sorts of transistor, which were put down to vacancies only by comparison with DFT. On average HSE06's were 17 and 31% too shallow, DD-PBE0's 36 and 13% too deep, and HISS's within 15%. HSE06's gap of amorphous InGaZnO₄ is 21% under measured ones, and DD-PBE0's and HISS's are 8 to 9% over.", "cell": {"atoms": "In36 Zn36 O90", "side_Å": 12.78, "film's_density_g/cm³": 6.32}, "site": "cell 6, site 148 (In2Zn2), an O that was chosen at random, apart from its cell's others", "that_O_in_the_perfect_film": {"its_metals_(and_how_many_O_each_has)": "Zn at 1.95 Å (4 O), In at 2.07 Å (5 O), Zn at 2.08 Å (4 O), In at 2.14 Å (6 O)", "Bader_charge_e": -1.28, "electron's_potential_energy_over_the_mean_at_O_eV": -0.32, "atoms_within_3.5_Å_xyz": "O 0.00 0.00 0.00; Zn -1.63 0.68 -0.81; In 1.52 1.40 -0.12; Zn -0.04 -0.80 1.92; In 0.32 -1.78 -1.15; O -0.21 -2.54 0.95; O 1.54 1.19 2.11; O 2.48 -1.35 -1.06; O -3.02 -0.23 0.25; O -1.69 2.53 0.36; Zn -2.18 -2.10 0.56; O -1.86 -2.11 -1.41; O -1.47 0.34 2.78; O -1.59 1.34 -2.57; O 0.49 -1.03 -3.11; O 1.55 2.05 -2.15"}, "cell's_gap_eV": {"r²SCAN": 0.87, "HSE06": 1.94, "DD-PBE0": 2.61, "HISS": 2.83, "HSE06, relaxed": 2.01}, "calculated_static_permittivity_in_the_correction": 14.6, "charges": [{"charge": "+2", "starting_structures": "28, of which 5 went to another place or bonding", "film's_change": {"furthest_move": "Zn by 1.18 Å", "move_over_0.5_Å": "1 Zn, 1 In and 3 O", "bonds_broken": "2 In–O and 2 Zn–O", "bonds_made": "1 In–O and 5 Zn–O"}, "atoms_within_3.5_Å_xyz": "In 1.56 1.45 -0.03; In 0.26 -1.86 -1.19; O 1.18 0.70 1.86; Zn -0.12 -0.87 2.18; O -0.17 -2.26 0.88; Zn -2.41 -0.12 -1.29; O -1.36 2.44 0.50; O 2.36 -1.30 -1.04; O -2.91 -0.44 0.48; O 1.43 1.91 -2.04; O -1.89 -2.06 -1.46; O -1.74 1.27 -2.42; O 0.38 -1.01 -3.07; O -1.48 0.34 2.95; Zn -2.19 -2.41 0.73; In -2.81 1.34 1.59", "formation_energy_eV": {"r²SCAN": 3.14, "HSE06": 3.38, "DD-PBE0": 3.99, "HISS": 4.58, "HSE06, relaxed": 3.43}, "of_which_the_images'_correction_in_r²SCAN_eV": 0.33, "a_lower_form_one_hop_away": {"hop": "the vacancy moves", "barrier_in_r²SCAN_eV": 0.42, "formation_energy_eV": {"r²SCAN": 2.5, "HSE06": 2.72, "DD-PBE0": 3.33, "HISS": 3.96, "HSE06, relaxed": 2.77}}}, {"charge": "+1", "starting_structures": "6, of which 2 gave electrons to the conduction band", "trapped_electrons": {"of_the_highest_filled_level": "Zn with 3 O has 15% (and gains 0.24 e), In with 4 O has 12% (and gains 0.25 e), In with 5 O has 8% (and gains 0.19 e)", "closest_of_those_metals": "Zn–In at 3.11 Å, against 3.16 in the perfect film"}, "film's_change": {"furthest_move": "O by 0.62 Å", "move_over_0.5_Å": "1 O", "bonds_broken": "1 In–O"}, "trapped_electrons'_Kohn–Sham_level_eV": {"r²SCAN": -0.28, "HSE06": -0.74, "DD-PBE0": -1.37, "HISS": -1.25, "HSE06, relaxed": -0.77}, "formation_energy_eV": {"r²SCAN": 3.58, "HSE06": 3.61, "DD-PBE0": 3.93, "HISS": 4.44, "HSE06, relaxed": 3.66}, "of_which_the_images'_correction_in_r²SCAN_eV": 0.09}, {"charge": "0", "starting_structures": "38, of which 3 gave electrons to the conduction band", "trapped_electrons": {"of_the_highest_filled_level": "In with 4 O has 16% (and gains 0.61 e), Zn with 3 O has 14% (and gains 0.38 e), In with 5 O has 5% (and gains 0.19 e)", "closest_of_those_metals": "In–Zn at 2.73 Å, against 3.31 in the perfect film"}, "film's_change": {"furthest_move": "O by 0.33 Å"}, "atoms_within_3.5_Å_xyz": "Zn -1.34 0.73 -0.74; In 1.30 1.27 -0.31; In 0.31 -1.68 -1.15; Zn 0.02 -0.79 2.15; O -0.16 -2.28 0.93; O 1.33 0.93 2.12; O -2.90 -0.18 0.19; Zn -2.14 -2.01 0.56; O 2.46 -1.34 -1.07; O -1.68 2.53 0.35; O -1.84 -2.11 -1.42; O -1.52 0.31 2.82; O -1.57 1.37 -2.53; O 0.51 -1.00 -3.13", "trapped_electrons'_Kohn–Sham_level_eV": {"r²SCAN": -0.52, "HSE06": -1.1, "DD-PBE0": -1.74, "HISS": -1.63, "HSE06, relaxed": -1.14}, "formation_energy_eV": {"r²SCAN": 3.49, "HSE06": 3.25, "DD-PBE0": 3.27, "HISS": 3.71, "HSE06, relaxed": 3.25}}], "level_(+2/0)_from_the_conduction_edge_eV": {"r²SCAN": 0.18, "HSE06": -0.06, "DD-PBE0": -0.36, "HISS": -0.43, "HSE06, relaxed": -0.09}, "that_level_with_the_lower_forms_one_hop_away_eV": {"r²SCAN": 0.49, "HSE06": 0.27, "DD-PBE0": -0.03, "HISS": -0.12, "HSE06, relaxed": 0.24}, "stable_charge_at_the_conduction_edge,_before_any_hop": {"r²SCAN": "+2", "HSE06": "0", "DD-PBE0": "0", "HISS": "0", "HSE06, relaxed": "0"}, "those_methods_agree_on_it": false, "levels_with_every_charge_at_the_chosen_site_eV": {"(+2/+1)": {"r²SCAN": 0.44, "HSE06": 0.23, "DD-PBE0": -0.06, "HISS": -0.14, "HSE06, relaxed": 0.23}, "(+1/0)": {"r²SCAN": -0.09, "HSE06": -0.36, "DD-PBE0": -0.67, "HISS": -0.73, "HSE06, relaxed": -0.41}}, "correlation_energy_U_there,_the_second_electron's_level_less_the_first's_eV": {"r²SCAN": -0.52, "HSE06": -0.6, "DD-PBE0": -0.61, "HISS": -0.59, "HSE06, relaxed": -0.64}, "notes": ["At charge +1, in r²SCAN, the highest filled level lies over the conduction edge or within 0.6 eV of it, so in a larger cell the band may take its electrons.", "In HSE06 and relaxed HSE06, the other charge is the stable one after that hop."], "note_on_the_runs": "A run of rough relaxations has up to four, with the time of all and the steps of the longest.", "run_times": ["rough r²SCAN relaxations of a search, in our DFT code, 30 runs (161 to 162 atoms): 49 to 522 s each on 8 vCPUs (AMD EPYC, Intel Xeon).", "relaxations with a learned potential, and not DFT, 2 runs (161 atoms): 5 to 8 s each on one shared H100.", "r²SCAN relaxation and single point, in our DFT code, 5 runs (161 to 162 atoms): 146 to 282 s each on 8 vCPUs (AMD EPYC).", "single points in HSE06, DD-PBE0, HISS, with the search for lower states, in our DFT code, 4 runs (161 to 162 atoms): 35 to 169 s each on one H200.", "HSE06 relaxation and single point, in our DFT code, 4 runs (161 to 162 atoms): 18 to 61 s each on one H200.", "rough r²SCAN relaxations of a search, in our DFT code, 3 runs (161 atoms): 193 to 254 s each on 4 vCPUs (AMD EPYC, Intel Xeon).", "the molecule O₂ in each method, in our DFT code (2 atoms): 44 s on one H200.", "r²SCAN force constants by finite differences, in our DFT code (162 atoms): 177 s on 8 vCPUs (AMD EPYC).", "single points in r²SCAN, HSE06, DD-PBE0, HISS, with the search for lower states, in our DFT code (162 atoms): 113 s on one H200.", "single points in HSE06, with the search for lower states, in our DFT code (162 atoms): 34 s on one H200."]}